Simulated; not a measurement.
{"material": "amorphous Hf₀.₈Sc₀.₂O₁.₃₈N₀.₃₅ on GaN", "family": "amorphous insulators on GaN and silicon carbide", "design": {"channel": "GaN", "host": "Hf", "guest": "Sc", "share": 0.2, "nitrogen": 0.2}, "what": "one periodic stack of amorphous Hf₀.₈Sc₀.₂O₁.₃₈N₀.₃₅ and GaN(0001), with two interfaces", "formula": "Ga120Hf32Sc8H18N136O61", "method": "Quenched from the melt with the learned potential PET-MAD, and partly relaxed in r²SCAN with the channel's inner planes held. The barriers use this stack's line-up, HSE06 edges for the channel, and dielectric-dependent PBE0 edges for the vibrating glass. The channel is two mirrored halves, whose backs are capped with hydrogen and face each other across a gap.", "check_against_measurements": {"summary": "Barriers for holes were compared with 18 photoemission values from three groups, mostly of simple oxides on GaN. A change of insulator within one group's values was 0.63 eV off, against 1.03 eV for predicting no change, but among the metal oxides alone it was hardly better than predicting no change. Barriers for electrons failed the same check (1.6 eV off, no better than no change), and oxynitrides, the interface's own dipole and the other properties are unchecked.", "properties": {"barrier for holes": {"bar": "missed, with an error in a change of 0.63 eV, where 0.5 was allowed and predicting no change gives 1.03", "least_change_taken_as_resolved": "0.65 eV"}}, "failed": {"barrier for electrons": "an error in a change of 1.63 eV, against a bar of 0.50 and 1.60 for predicting no change"}}, "known_limit": "Against 12 measured cases on GaN and SiC, ten of this method's conduction edges were within about 0.8 eV, as often high as low. MgO's was about 3 eV too low, and that of an oxide of Al and Ti 1.5 eV too high. So a change in the barrier for electrons between insulators was no better than predicting none.", "caveats": ["By our own rule, a cell is partly crystallised if its cations' strongest Bragg peak is over half a perfect crystal's. Glassy ones have 0.15 to 0.4 of it, and some lie between.", "The hybrid's gaps of these glasses can miss those of real films by about 2 eV either way. Silica's is 9.9 eV against a measured 8.9 (Afanas'ev and Stesmans, 2000), and MgO's barriers on GaN are 2.3 eV for holes and 0.1 for electrons, against a measured 1.2 and 2.8 (Supardan and colleagues, 2019)."], "against_photoemission": "This very pair wasn't compared. In the check's HfO₂ on GaN, the barrier for holes is 0.31 eV above the median of 2 series of measurements (whose values span 1.3 eV). Nitrogen moves the valence edge, and this design may miss by another amount.", "quench_ps": 13.8, "partly_crystallised": false, "strongest_bragg_peak_of_the_cations": 0.349, "barriers_ev": {"electrons": 1.219, "holes": 0.266}, "r2scan_gap_at_one_k_point_ev": 2.063, "largest_force_left_ev_angstrom": 0.131, "structure_from_learned_potential": {"lattice_angstrom": [[9.567, 5.524, 0.0], [-9.567, 5.524, 0.0], [0.0, 0.0, 44.408]], "sites_fractional": [["Ga", 0.9959, 0.4967, 0.6306], ["Ga", 0.1586, 0.8302, 0.6324], ["Ga", 0.9957, 0.9943, 0.6323], ["Ga", 0.1667, 0.3306, 0.6331], ["Ga", 0.3311, 0.6648, 0.6326], ["Ga", 0.3296, 0.1663, 0.6319], ["Ga", 0.4979, 0.4992, 0.6278], ["Ga", 0.6619, 0.8304, 0.6326], ["Ga", 0.4945, 0.9986, 0.6325], ["Ga", 0.6638, 0.3298, 0.6323], ["Ga", 0.8292, 0.6621, 0.632], ["Ga", 0.8313, 0.1658, 0.6308], ["N", 0.1644, 0.6652, 0.6178], ["N", 0.3286, 0.9968, 0.6179], ["N", 0.1609, 0.1628, 0.6178], ["N", 0.3291, 0.4987, 0.6167], ["N", 0.4968, 0.8329, 0.6182], ["N", 0.4971, 0.3302, 0.6167], ["N", 0.6652, 0.6685, 0.6168], ["N", 0.8294, 0.9975, 0.6182], ["N", 0.6628, 0.1619, 0.6179], ["N", 0.8303, 0.496, 0.6168], ["N", 0.995, 0.8298, 0.6168], ["N", 0.9991, 0.3308, 0.6175], ["Ga", 0.1667, 0.6669, 0.5736], ["Ga", 0.3327, 0.9995, 0.5737], ["Ga", 0.1659, 0.1662, 0.5737], ["Ga", 0.3319, 0.4998, 0.573], ["Ga", 0.4998, 0.8334, 0.5738], ["Ga", 0.4997, 0.3322, 0.573], ["Ga", 0.6674, 0.6678, 0.573], ["Ga", 0.833, 0.9994, 0.5737], ["Ga", 0.6659, 0.1659, 0.5735], ["Ga", 0.8329, 0.4996, 0.5732], ["Ga", 0.9996, 0.833, 0.5733], ["Ga", 0.0003, 0.3332, 0.5734], ["N", 0.0, 0.5, 0.5589], ["N", 0.1667, 0.8333, 0.5589], ["N", 0.0, 0.0, 0.5589], ["N", 0.1667, 0.3333, 0.5589], ["N", 0.3333, 0.6667, 0.5589], ["N", 0.3333, 0.1667, 0.5589], ["N", 0.5, 0.5, 0.5589], ["N", 0.6667, 0.8333, 0.5589], ["N", 0.5, 0.0, 0.5589], ["N", 0.6667, 0.3333, 0.5589], ["N", 0.8333, 0.6667, 0.5589], ["N", 0.8333, 0.1667, 0.5589], ["Ga", 0.0, 0.5, 0.5148], ["Ga", 0.1667, 0.8333, 0.5148], ["Ga", 0.0, 0.0, 0.5148], ["Ga", 0.1667, 0.3333, 0.5148], ["Ga", 0.3333, 0.6667, 0.5148], ["Ga", 0.3333, 0.1667, 0.5148], ["Ga", 0.5, 0.5, 0.5148], ["Ga", 0.6667, 0.8333, 0.5148], ["Ga", 0.5, 0.0, 0.5148], ["Ga", 0.6667, 0.3333, 0.5148], ["Ga", 0.8333, 0.6667, 0.5148], ["Ga", 0.8333, 0.1667, 0.5148], ["N", 0.1667, 0.6667, 0.5004], ["N", 0.3333, 1.0, 0.5004], ["N", 0.1667, 0.1667, 0.5004], ["N", 0.3333, 0.5, 0.5004], ["N", 0.5, 0.8333, 0.5004], ["N", 0.5, 0.3333, 0.5004], ["N", 0.6667, 0.6667, 0.5004], ["N", 0.8333, 1.0, 0.5004], ["N", 0.6667, 0.1667, 0.5004], ["N", 0.8333, 0.5, 0.5004], ["N", 0.0, 0.8333, 0.5004], ["N", 1.0, 0.3333, 0.5004], ["Ga", 0.1667, 0.6667, 0.4564], ["Ga", 0.3333, 1.0, 0.4564], ["Ga", 0.1667, 0.1667, 0.4564], ["Ga", 0.3333, 0.5, 0.4564], ["Ga", 0.5, 0.8333, 0.4564], ["Ga", 0.5, 0.3333, 0.4564], ["Ga", 0.6667, 0.6667, 0.4564], ["Ga", 0.8333, 1.0, 0.4564], ["Ga", 0.6667, 0.1667, 0.4564], ["Ga", 0.8333, 0.5, 0.4564], ["Ga", 0.0, 0.8333, 0.4564], ["Ga", 1.0, 0.3333, 0.4564], ["N", 0.0, 0.5, 0.4419], ["N", 0.1667, 0.8333, 0.4419], ["N", 0.0, 0.0, 0.4419], ["N", 0.1667, 0.3333, 0.4419], ["N", 0.3333, 0.6667, 0.4419], ["N", 0.3333, 0.1667, 0.4419], ["N", 0.5, 0.5, 0.4419], ["N", 0.6667, 0.8333, 0.4419], ["N", 0.5, 0.0, 0.4419], ["N", 0.6667, 0.3333, 0.4419], ["N", 0.8333, 0.6667, 0.4419], ["N", 0.8333, 0.1667, 0.4419], ["Ga", 0.0, 0.5, 0.3979], ["Ga", 0.1667, 0.8333, 0.3979], ["Ga", 0.0, 0.0, 0.3979], ["Ga", 0.1667, 0.3333, 0.3979], ["Ga", 0.3333, 0.6667, 0.3979], ["Ga", 0.3333, 0.1667, 0.3979], ["Ga", 0.5, 0.5, 0.3979], ["Ga", 0.6667, 0.8333, 0.3979], ["Ga", 0.5, 0.0, 0.3979], ["Ga", 0.6667, 0.3333, 0.3979], ["Ga", 0.8333, 0.6667, 0.3979], ["Ga", 0.8333, 0.1667, 0.3979], ["N", 0.1667, 0.6667, 0.3835], ["N", 0.3333, 1.0, 0.3835], ["N", 0.1667, 0.1667, 0.3835], ["N", 0.3333, 0.5, 0.3835], ["N", 0.5, 0.8333, 0.3835], ["N", 0.5, 0.3333, 0.3835], ["N", 0.6667, 0.6667, 0.3835], ["N", 0.8333, 1.0, 0.3835], ["N", 0.6667, 0.1667, 0.3835], ["N", 0.8333, 0.5, 0.3835], ["N", 0.0, 0.8333, 0.3835], ["N", 1.0, 0.3333, 0.3835], ["H", 0.3333, 1.0, 0.3605], ["H", 0.1667, 0.1667, 0.3605], ["H", 0.3333, 0.5, 0.3605], ["H", 0.5, 0.8333, 0.3605], ["H", 0.6667, 0.6667, 0.3605], ["H", 0.6667, 0.1667, 0.3605], ["H", 0.8333, 0.5, 0.3605], ["H", 0.0, 0.8333, 0.3605], ["H", 1.0, 0.3333, 0.3605], ["Ga", 0.9977, 0.5022, 0.0016], ["Ga", 0.1629, 0.8348, 0.0012], ["Ga", 0.9981, 0.0014, 0.0017], ["Ga", 0.1604, 0.3331, 0.9998], ["Ga", 0.3308, 0.6668, 0.0011], ["Ga", 0.3294, 0.169, 0.0013], ["Ga", 0.4931, 0.5018, 0.9996], ["Ga", 0.6622, 0.8344, 0.9995], ["Ga", 0.4969, 0.0008, 0.9996], ["Ga", 0.6605, 0.3338, 0.0005], ["Ga", 0.8274, 0.666, 0.001], ["Ga", 0.8319, 0.1701, 0.0004], ["N", 0.1643, 0.6685, 0.0149], ["N", 0.3311, 0.0014, 0.0141], ["N", 0.1634, 0.1666, 0.0155], ["N", 0.3275, 0.4997, 0.0151], ["N", 0.497, 0.8356, 0.0145], ["N", 0.4968, 0.3362, 0.0148], ["N", 0.6622, 0.6685, 0.0143], ["N", 0.8294, 0.0015, 0.0139], ["N", 0.6636, 0.168, 0.014], ["N", 0.8286, 0.5, 0.0145], ["N", 0.9946, 0.8319, 0.015], ["N", 0.9953, 0.3349, 0.0152], ["Ga", 0.1668, 0.6668, 0.0588], ["Ga", 0.3334, 0.0003, 0.0585], ["Ga", 0.1666, 0.167, 0.0589], ["Ga", 0.3327, 0.4996, 0.0586], ["Ga", 0.4998, 0.8338, 0.0585], ["Ga", 0.4999, 0.3341, 0.0586], ["Ga", 0.6658, 0.6669, 0.0584], ["Ga", 0.8326, 0.0001, 0.0584], ["Ga", 0.6664, 0.1669, 0.0583], ["Ga", 0.8328, 0.4999, 0.0587], ["Ga", 0.9993, 0.833, 0.0589], ["Ga", 0.9999, 0.3333, 0.0588], ["N", 0.0, 0.5, 0.0729], ["N", 0.1667, 0.8333, 0.0729], ["N", 0.0, 0.0, 0.0729], ["N", 0.1667, 0.3333, 0.0729], ["N", 0.3333, 0.6667, 0.0729], ["N", 0.3333, 0.1667, 0.0729], ["N", 0.5, 0.5, 0.0729], ["N", 0.6667, 0.8333, 0.0729], ["N", 0.5, 0.0, 0.0729], ["N", 0.6667, 0.3333, 0.0729], ["N", 0.8333, 0.6667, 0.0729], ["N", 0.8333, 0.1667, 0.0729], ["Ga", 0.0, 0.5, 0.117], ["Ga", 0.1667, 0.8333, 0.117], ["Ga", 0.0, 0.0, 0.117], ["Ga", 0.1667, 0.3333, 0.117], ["Ga", 0.3333, 0.6667, 0.117], ["Ga", 0.3333, 0.1667, 0.117], ["Ga", 0.5, 0.5, 0.117], ["Ga", 0.6667, 0.8333, 0.117], ["Ga", 0.5, 0.0, 0.117], ["Ga", 0.6667, 0.3333, 0.117], ["Ga", 0.8333, 0.6667, 0.117], ["Ga", 0.8333, 0.1667, 0.117], ["N", 0.1667, 0.6667, 0.1314], ["N", 0.3333, 1.0, 0.1314], ["N", 0.1667, 0.1667, 0.1314], ["N", 0.3333, 0.5, 0.1314], ["N", 0.5, 0.8333, 0.1314], ["N", 0.5, 0.3333, 0.1314], ["N", 0.6667, 0.6667, 0.1314], ["N", 0.8333, 1.0, 0.1314], ["N", 0.6667, 0.1667, 0.1314], ["N", 0.8333, 0.5, 0.1314], ["N", 0.0, 0.8333, 0.1314], ["N", 1.0, 0.3333, 0.1314], ["Ga", 0.1667, 0.6667, 0.1755], ["Ga", 0.3333, 1.0, 0.1755], ["Ga", 0.1667, 0.1667, 0.1755], ["Ga", 0.3333, 0.5, 0.1755], ["Ga", 0.5, 0.8333, 0.1755], ["Ga", 0.5, 0.3333, 0.1755], ["Ga", 0.6667, 0.6667, 0.1755], ["Ga", 0.8333, 1.0, 0.1755], ["Ga", 0.6667, 0.1667, 0.1755], ["Ga", 0.8333, 0.5, 0.1755], ["Ga", 0.0, 0.8333, 0.1755], ["Ga", 1.0, 0.3333, 0.1755], ["N", 0.0, 0.5, 0.1899], ["N", 0.1667, 0.8333, 0.1899], ["N", 0.0, 0.0, 0.1899], ["N", 0.1667, 0.3333, 0.1899], ["N", 0.3333, 0.6667, 0.1899], ["N", 0.3333, 0.1667, 0.1899], ["N", 0.5, 0.5, 0.1899], ["N", 0.6667, 0.8333, 0.1899], ["N", 0.5, 0.0, 0.1899], ["N", 0.6667, 0.3333, 0.1899], ["N", 0.8333, 0.6667, 0.1899], ["N", 0.8333, 0.1667, 0.1899], ["Ga", 0.0, 0.5, 0.2339], ["Ga", 0.1667, 0.8333, 0.2339], ["Ga", 0.0, 0.0, 0.2339], ["Ga", 0.1667, 0.3333, 0.2339], ["Ga", 0.3333, 0.6667, 0.2339], ["Ga", 0.3333, 0.1667, 0.2339], ["Ga", 0.5, 0.5, 0.2339], ["Ga", 0.6667, 0.8333, 0.2339], ["Ga", 0.5, 0.0, 0.2339], ["Ga", 0.6667, 0.3333, 0.2339], ["Ga", 0.8333, 0.6667, 0.2339], ["Ga", 0.8333, 0.1667, 0.2339], ["N", 0.1667, 0.6667, 0.2484], ["N", 0.3333, 1.0, 0.2484], ["N", 0.1667, 0.1667, 0.2484], ["N", 0.3333, 0.5, 0.2484], ["N", 0.5, 0.8333, 0.2484], ["N", 0.5, 0.3333, 0.2484], ["N", 0.6667, 0.6667, 0.2484], ["N", 0.8333, 1.0, 0.2484], ["N", 0.6667, 0.1667, 0.2484], ["N", 0.8333, 0.5, 0.2484], ["N", 0.0, 0.8333, 0.2484], ["N", 1.0, 0.3333, 0.2484], ["H", 0.3333, 1.0, 0.2713], ["H", 0.1667, 0.1667, 0.2713], ["H", 0.3333, 0.5, 0.2713], ["H", 0.5, 0.8333, 0.2713], ["H", 0.6667, 0.6667, 0.2713], ["H", 0.6667, 0.1667, 0.2713], ["H", 0.8333, 0.5, 0.2713], ["H", 0.0, 0.8333, 0.2713], ["H", 1.0, 0.3333, 0.2713], ["Hf", 0.4884, 0.8389, 0.7031], ["Sc", 0.042, 0.5351, 0.8066], ["Sc", 0.7076, 0.9554, 0.8187], ["O", 0.2283, 0.0667, 0.8444], ["Hf", 0.6498, 0.5098, 0.9329], ["O", 0.4581, 0.1209, 0.7277], ["Sc", 0.2843, 0.5965, 0.7614], ["Hf", 0.349, 0.2304, 0.8707], ["Hf", 0.5107, 0.5945, 0.8266], ["O", 0.6718, 0.7511, 0.7937], ["O", 0.3446, 0.1848, 0.9593], ["O", 0.3055, 0.0455, 0.9017], ["O", 0.8444, 0.174, 0.6745], ["O", 0.9748, 0.1717, 0.7288], ["O", 0.332, 0.6771, 0.9592], ["O", 0.3572, 0.4955, 0.9046], ["Hf", 0.6519, 0.199, 0.7074], ["O", 0.5192, 0.2114, 0.7961], ["O", 0.7938, 0.4127, 0.8461], ["O", 0.5103, 0.0233, 0.9574], ["O", 0.7862, 0.4716, 0.9072], ["O", 0.6621, 0.0146, 0.7197], ["O", 0.3126, 0.1494, 0.6729], ["N", 0.8107, 0.6474, 0.6737], ["Sc", 0.4641, 0.2671, 0.7575], ["O", 0.1154, 0.2842, 0.8435], ["Hf", 0.2161, 0.3164, 0.8025], ["O", 0.2913, 0.9647, 0.7868], ["Hf", 0.4005, 0.0315, 0.824], ["O", 0.8069, 0.1292, 0.8476], ["N", 0.8758, 0.9235, 0.8377], ["O", 0.1468, 0.9545, 0.7295], ["O", 0.6966, 0.6064, 0.8415], ["Hf", 0.0127, 0.3326, 0.6975], ["Hf", 0.8234, 0.4975, 0.7555], ["O", 0.2665, 0.2247, 0.7688], ["Hf", 0.4719, 0.6746, 0.9293], ["O", 0.339, 0.5842, 0.8465], ["Hf", 0.5944, 0.6094, 0.7571], ["N", 0.9751, 0.9237, 0.8961], ["O", 0.8205, 0.6645, 0.9578], ["Hf", 0.6632, 0.9994, 0.9303], ["N", 0.5269, 0.1998, 0.8557], ["Hf", 0.9457, 0.7919, 0.7016], ["N", 0.3384, 0.6701, 0.6761], ["O", 0.9691, 0.7288, 0.8478], ["O", 0.855, 0.3234, 0.7294], ["Hf", 0.1553, 0.665, 0.696], ["O", 0.6415, 0.8419, 0.9578], ["O", 0.4663, 0.4457, 0.7274], ["Hf", 0.1258, 0.8895, 0.8732], ["Hf", 0.9503, 0.5569, 0.8761], ["Hf", 0.9698, 0.0957, 0.8661], ["N", 0.9705, 0.3835, 0.8973], ["Hf", 0.8491, 0.3543, 0.9339], ["O", 0.9521, 0.6495, 0.7881], ["Hf", 0.9029, 0.2331, 0.7687], ["O", 0.3053, 0.8133, 0.7251], ["O", 0.4785, 0.9977, 0.6767], ["N", 0.1459, 0.3078, 0.9586], ["O", 0.1468, 0.8254, 0.9595], ["O", 0.5958, 0.7749, 0.8518], ["Hf", 0.1369, 0.8182, 0.7653], ["N", 0.6562, 0.3224, 0.6741], ["Hf", 0.3452, 0.4962, 0.6962], ["Hf", 0.6446, 0.4829, 0.6939], ["O", 0.8374, 0.0641, 0.9033], ["O", 0.2824, 0.8608, 0.8541], ["Hf", 0.8639, 0.7637, 0.8109], ["O", 0.662, 0.3426, 0.9579], ["Sc", 0.7665, 0.775, 0.8732], ["O", 0.6597, 0.1794, 0.9115], ["O", 0.757, 0.6308, 0.7312], ["O", 0.3993, 0.53, 0.7859], ["Hf", 0.4594, 0.1434, 0.9305], ["O", 0.5174, 0.9397, 0.8301], ["N", 0.6476, 0.4877, 0.7826], ["O", 0.877, 0.9005, 0.7292], ["O", 0.8333, 0.1779, 0.9573], ["O", 0.9976, 0.5078, 0.9593], ["N", 0.0564, 0.7258, 0.9052], ["O", 0.6535, 0.6654, 0.9091], ["O", 0.085, 0.5353, 0.849], ["Sc", 0.0047, 0.1433, 0.9335], ["O", 0.1758, 0.4983, 0.7234], ["Hf", 0.9852, 0.8251, 0.9356], ["O", 0.4987, 0.5044, 0.67], ["Hf", 0.3103, 0.3383, 0.9351], ["O", 0.023, 0.1593, 0.7883], ["N", 0.1671, 0.2286, 0.8974], ["Hf", 0.7204, 0.2279, 0.8673], ["O", 0.4829, 0.3264, 0.9099], ["O", 0.6523, 0.8498, 0.6757], ["N", 0.4888, 0.5101, 0.9572], ["O", 0.2039, 0.6891, 0.7835], ["O", 0.9594, 0.9615, 0.674], ["Hf", 0.1776, 0.4437, 0.8779], ["Hf", 0.6086, 0.3783, 0.8242], ["O", 0.0092, 0.4901, 0.6735], ["Sc", 0.0615, 0.0609, 0.7542], ["N", 0.5231, 0.854, 0.9036], ["Hf", 0.4095, 0.7824, 0.8646], ["O", 0.8643, 0.3835, 0.7861], ["O", 0.7416, 0.072, 0.7827], ["O", 0.4712, 0.6873, 0.7334], ["N", 0.1774, 0.3411, 0.6759], ["O", 0.1239, 0.422, 0.785], ["N", 0.42, 0.3785, 0.8357], ["N", 0.1385, 0.8206, 0.6757], ["O", 0.9937, 0.9879, 0.9599], ["Hf", 0.8238, 0.9987, 0.6995], ["O", 0.0072, 0.6577, 0.7291], ["Hf", 0.3022, 0.0048, 0.6978], ["Sc", 0.1652, 0.6706, 0.9358], ["O", 0.0122, 0.8961, 0.7818], ["O", 0.6517, 0.361, 0.7316], ["O", 0.2584, 0.6477, 0.8984]]}, "structure_after_r2scan": {"lattice_angstrom": [[9.567, 5.524, 0.0], [-9.567, 5.524, 0.0], [0.0, 0.0, 44.408]], "sites_fractional": [["Ga", 0.999, 0.4971, 0.6306], ["Ga", 0.1615, 0.8305, 0.6324], ["Ga", 0.9979, 0.9938, 0.6322], ["Ga", 0.1703, 0.3311, 0.6329], ["Ga", 0.3348, 0.6652, 0.6326], ["Ga", 0.3317, 0.1661, 0.6317], ["Ga", 0.5008, 0.4995, 0.6277], ["Ga", 0.6652, 0.8316, 0.6325], ["Ga", 0.4972, 0.9985, 0.6323], ["Ga", 0.6662, 0.3298, 0.632], ["Ga", 0.8319, 0.6625, 0.6317], ["Ga", 0.8346, 0.1664, 0.6309], ["N", 0.1672, 0.6654, 0.6178], ["N", 0.3314, 0.9972, 0.6177], ["N", 0.1629, 0.1623, 0.6177], ["N", 0.3326, 0.4993, 0.6166], ["N", 0.5, 0.8335, 0.618], ["N", 0.4992, 0.3303, 0.6165], ["N", 0.6677, 0.6692, 0.6167], ["N", 0.8324, 0.9982, 0.6181], ["N", 0.6657, 0.162, 0.6178], ["N", 0.8331, 0.4961, 0.6167], ["N", 0.9976, 0.8301, 0.6167], ["N", 0.0019, 0.3313, 0.6175], ["Ga", 0.167, 0.6669, 0.5737], ["Ga", 0.333, 0.9994, 0.5737], ["Ga", 0.166, 0.1661, 0.5737], ["Ga", 0.3324, 0.5, 0.5731], ["Ga", 0.5001, 0.8335, 0.5738], ["Ga", 0.4998, 0.3322, 0.573], ["Ga", 0.6677, 0.6681, 0.573], ["Ga", 0.8333, 0.9995, 0.5737], ["Ga", 0.6663, 0.1659, 0.5736], ["Ga", 0.8333, 0.4997, 0.5733], ["Ga", 0.9999, 0.833, 0.5733], ["Ga", 0.0007, 0.3332, 0.5735], ["N", 0.0, 0.5, 0.5589], ["N", 0.1667, 0.8333, 0.5589], ["N", 0.0, 0.0, 0.5589], ["N", 0.1667, 0.3333, 0.5589], ["N", 0.3333, 0.6667, 0.5589], ["N", 0.3333, 0.1667, 0.5589], ["N", 0.5, 0.5, 0.5589], ["N", 0.6667, 0.8333, 0.5589], ["N", 0.5, 0.0, 0.5589], ["N", 0.6667, 0.3333, 0.5589], ["N", 0.8333, 0.6667, 0.5589], ["N", 0.8333, 0.1667, 0.5589], ["Ga", 0.0, 0.5, 0.5148], ["Ga", 0.1667, 0.8333, 0.5148], ["Ga", 0.0, 0.0, 0.5148], ["Ga", 0.1667, 0.3333, 0.5148], ["Ga", 0.3333, 0.6667, 0.5148], ["Ga", 0.3333, 0.1667, 0.5148], ["Ga", 0.5, 0.5, 0.5148], ["Ga", 0.6667, 0.8333, 0.5148], ["Ga", 0.5, 0.0, 0.5148], ["Ga", 0.6667, 0.3333, 0.5148], ["Ga", 0.8333, 0.6667, 0.5148], ["Ga", 0.8333, 0.1667, 0.5148], ["N", 0.1667, 0.6667, 0.5004], ["N", 0.3333, 1.0, 0.5004], ["N", 0.1667, 0.1667, 0.5004], ["N", 0.3333, 0.5, 0.5004], ["N", 0.5, 0.8333, 0.5004], ["N", 0.5, 0.3333, 0.5004], ["N", 0.6667, 0.6667, 0.5004], ["N", 0.8333, 1.0, 0.5004], ["N", 0.6667, 0.1667, 0.5004], ["N", 0.8333, 0.5, 0.5004], ["N", 0.0, 0.8333, 0.5004], ["N", 1.0, 0.3333, 0.5004], ["Ga", 0.1667, 0.6667, 0.4564], ["Ga", 0.3333, 1.0, 0.4564], ["Ga", 0.1667, 0.1667, 0.4564], ["Ga", 0.3333, 0.5, 0.4564], ["Ga", 0.5, 0.8333, 0.4564], ["Ga", 0.5, 0.3333, 0.4564], ["Ga", 0.6667, 0.6667, 0.4564], ["Ga", 0.8333, 1.0, 0.4564], ["Ga", 0.6667, 0.1667, 0.4564], ["Ga", 0.8333, 0.5, 0.4564], ["Ga", 0.0, 0.8333, 0.4564], ["Ga", 1.0, 0.3333, 0.4564], ["N", 0.0, 0.5, 0.4419], ["N", 0.1667, 0.8333, 0.4419], ["N", 0.0, 0.0, 0.4419], ["N", 0.1667, 0.3333, 0.4419], ["N", 0.3333, 0.6667, 0.4419], ["N", 0.3333, 0.1667, 0.4419], ["N", 0.5, 0.5, 0.4419], ["N", 0.6667, 0.8333, 0.4419], ["N", 0.5, 0.0, 0.4419], ["N", 0.6667, 0.3333, 0.4419], ["N", 0.8333, 0.6667, 0.4419], ["N", 0.8333, 0.1667, 0.4419], ["Ga", 0.0, 0.5, 0.3979], ["Ga", 0.1667, 0.8333, 0.3979], ["Ga", 0.0, 0.0, 0.3979], ["Ga", 0.1667, 0.3333, 0.3979], ["Ga", 0.3333, 0.6667, 0.3979], ["Ga", 0.3333, 0.1667, 0.3979], ["Ga", 0.5, 0.5, 0.3979], ["Ga", 0.6667, 0.8333, 0.3979], ["Ga", 0.5, 0.0, 0.3979], ["Ga", 0.6667, 0.3333, 0.3979], ["Ga", 0.8333, 0.6667, 0.3979], ["Ga", 0.8333, 0.1667, 0.3979], ["N", 0.1667, 0.6667, 0.3835], ["N", 0.3333, 1.0, 0.3835], ["N", 0.1667, 0.1667, 0.3835], ["N", 0.3333, 0.5, 0.3835], ["N", 0.5, 0.8333, 0.3835], ["N", 0.5, 0.3333, 0.3835], ["N", 0.6667, 0.6667, 0.3835], ["N", 0.8333, 1.0, 0.3835], ["N", 0.6667, 0.1667, 0.3835], ["N", 0.8333, 0.5, 0.3835], ["N", 0.0, 0.8333, 0.3835], ["N", 1.0, 0.3333, 0.3835], ["H", 0.3333, 1.0, 0.3605], ["H", 0.1667, 0.1667, 0.3605], ["H", 0.3333, 0.5, 0.3605], ["H", 0.5, 0.8333, 0.3605], ["H", 0.6667, 0.6667, 0.3605], ["H", 0.6667, 0.1667, 0.3605], ["H", 0.8333, 0.5, 0.3605], ["H", 0.0, 0.8333, 0.3605], ["H", 1.0, 0.3333, 0.3605], ["Ga", 0.002, 0.5031, 0.0017], ["Ga", 0.1677, 0.8354, 0.0008], ["Ga", 0.0027, 0.0021, 0.0014], ["Ga", 0.1657, 0.3343, 0.9992], ["Ga", 0.3354, 0.6677, 0.0007], ["Ga", 0.3341, 0.17, 0.001], ["Ga", 0.4977, 0.5028, 0.9988], ["Ga", 0.6658, 0.8348, 0.999], ["Ga", 0.5014, 0.0018, 0.9994], ["Ga", 0.6653, 0.3354, 0.0003], ["Ga", 0.8321, 0.6673, 0.0005], ["Ga", 0.8365, 0.1712, 0.0002], ["N", 0.1689, 0.6694, 0.0148], ["N", 0.3353, 0.0023, 0.014], ["N", 0.1678, 0.1672, 0.0153], ["N", 0.3322, 0.5009, 0.0149], ["N", 0.5012, 0.8367, 0.0144], ["N", 0.5011, 0.3372, 0.0147], ["N", 0.6669, 0.6698, 0.014], ["N", 0.8335, 0.0021, 0.0137], ["N", 0.668, 0.1692, 0.014], ["N", 0.8332, 0.5018, 0.0145], ["N", 0.9992, 0.8327, 0.0147], ["N", 0.0001, 0.3358, 0.015], ["Ga", 0.1673, 0.667, 0.0586], ["Ga", 0.334, 0.0006, 0.0583], ["Ga", 0.1671, 0.1672, 0.0587], ["Ga", 0.3331, 0.4997, 0.0583], ["Ga", 0.5002, 0.8339, 0.0582], ["Ga", 0.5002, 0.3344, 0.0584], ["Ga", 0.6662, 0.6669, 0.058], ["Ga", 0.8329, 0.0, 0.0581], ["Ga", 0.6668, 0.167, 0.0582], ["Ga", 0.8331, 0.5002, 0.0585], ["Ga", 0.9996, 0.833, 0.0586], ["Ga", 0.0004, 0.3334, 0.0586], ["N", 0.0, 0.5, 0.0729], ["N", 0.1667, 0.8333, 0.0729], ["N", 0.0, 0.0, 0.0729], ["N", 0.1667, 0.3333, 0.0729], ["N", 0.3333, 0.6667, 0.0729], ["N", 0.3333, 0.1667, 0.0729], ["N", 0.5, 0.5, 0.0729], ["N", 0.6667, 0.8333, 0.0729], ["N", 0.5, 0.0, 0.0729], ["N", 0.6667, 0.3333, 0.0729], ["N", 0.8333, 0.6667, 0.0729], ["N", 0.8333, 0.1667, 0.0729], ["Ga", 0.0, 0.5, 0.117], ["Ga", 0.1667, 0.8333, 0.117], ["Ga", 0.0, 0.0, 0.117], ["Ga", 0.1667, 0.3333, 0.117], ["Ga", 0.3333, 0.6667, 0.117], ["Ga", 0.3333, 0.1667, 0.117], ["Ga", 0.5, 0.5, 0.117], ["Ga", 0.6667, 0.8333, 0.117], ["Ga", 0.5, 0.0, 0.117], ["Ga", 0.6667, 0.3333, 0.117], ["Ga", 0.8333, 0.6667, 0.117], ["Ga", 0.8333, 0.1667, 0.117], ["N", 0.1667, 0.6667, 0.1314], ["N", 0.3333, 1.0, 0.1314], ["N", 0.1667, 0.1667, 0.1314], ["N", 0.3333, 0.5, 0.1314], ["N", 0.5, 0.8333, 0.1314], ["N", 0.5, 0.3333, 0.1314], ["N", 0.6667, 0.6667, 0.1314], ["N", 0.8333, 1.0, 0.1314], ["N", 0.6667, 0.1667, 0.1314], ["N", 0.8333, 0.5, 0.1314], ["N", 0.0, 0.8333, 0.1314], ["N", 1.0, 0.3333, 0.1314], ["Ga", 0.1667, 0.6667, 0.1755], ["Ga", 0.3333, 1.0, 0.1755], ["Ga", 0.1667, 0.1667, 0.1755], ["Ga", 0.3333, 0.5, 0.1755], ["Ga", 0.5, 0.8333, 0.1755], ["Ga", 0.5, 0.3333, 0.1755], ["Ga", 0.6667, 0.6667, 0.1755], ["Ga", 0.8333, 1.0, 0.1755], ["Ga", 0.6667, 0.1667, 0.1755], ["Ga", 0.8333, 0.5, 0.1755], ["Ga", 0.0, 0.8333, 0.1755], ["Ga", 1.0, 0.3333, 0.1755], ["N", 0.0, 0.5, 0.1899], ["N", 0.1667, 0.8333, 0.1899], ["N", 0.0, 0.0, 0.1899], ["N", 0.1667, 0.3333, 0.1899], ["N", 0.3333, 0.6667, 0.1899], ["N", 0.3333, 0.1667, 0.1899], ["N", 0.5, 0.5, 0.1899], ["N", 0.6667, 0.8333, 0.1899], ["N", 0.5, 0.0, 0.1899], ["N", 0.6667, 0.3333, 0.1899], ["N", 0.8333, 0.6667, 0.1899], ["N", 0.8333, 0.1667, 0.1899], ["Ga", 0.0, 0.5, 0.2339], ["Ga", 0.1667, 0.8333, 0.2339], ["Ga", 0.0, 0.0, 0.2339], ["Ga", 0.1667, 0.3333, 0.2339], ["Ga", 0.3333, 0.6667, 0.2339], ["Ga", 0.3333, 0.1667, 0.2339], ["Ga", 0.5, 0.5, 0.2339], ["Ga", 0.6667, 0.8333, 0.2339], ["Ga", 0.5, 0.0, 0.2339], ["Ga", 0.6667, 0.3333, 0.2339], ["Ga", 0.8333, 0.6667, 0.2339], ["Ga", 0.8333, 0.1667, 0.2339], ["N", 0.1667, 0.6667, 0.2484], ["N", 0.3333, 1.0, 0.2484], ["N", 0.1667, 0.1667, 0.2484], ["N", 0.3333, 0.5, 0.2484], ["N", 0.5, 0.8333, 0.2484], ["N", 0.5, 0.3333, 0.2484], ["N", 0.6667, 0.6667, 0.2484], ["N", 0.8333, 1.0, 0.2484], ["N", 0.6667, 0.1667, 0.2484], ["N", 0.8333, 0.5, 0.2484], ["N", 0.0, 0.8333, 0.2484], ["N", 1.0, 0.3333, 0.2484], ["H", 0.3333, 1.0, 0.2713], ["H", 0.1667, 0.1667, 0.2713], ["H", 0.3333, 0.5, 0.2713], ["H", 0.5, 0.8333, 0.2713], ["H", 0.6667, 0.6667, 0.2713], ["H", 0.6667, 0.1667, 0.2713], ["H", 0.8333, 0.5, 0.2713], ["H", 0.0, 0.8333, 0.2713], ["H", 1.0, 0.3333, 0.2713], ["Hf", 0.4968, 0.8409, 0.7029], ["Sc", 0.0571, 0.5408, 0.8068], ["Sc", 0.7204, 0.9573, 0.8178], ["O", 0.2415, 0.0699, 0.844], ["Hf", 0.6585, 0.5113, 0.9323], ["O", 0.4678, 0.1236, 0.7271], ["Sc", 0.297, 0.5996, 0.7611], ["Hf", 0.3616, 0.235, 0.8699], ["Hf", 0.524, 0.5973, 0.826], ["O", 0.6872, 0.7542, 0.793], ["O", 0.3528, 0.184, 0.9591], ["O", 0.3149, 0.0444, 0.9015], ["O", 0.8539, 0.1762, 0.6742], ["O", 0.9869, 0.1735, 0.7284], ["O", 0.3383, 0.6754, 0.959], ["O", 0.3698, 0.4922, 0.9033], ["Hf", 0.6628, 0.2016, 0.7075], ["O", 0.5336, 0.2125, 0.7959], ["O", 0.8049, 0.4096, 0.8458], ["O", 0.5179, 0.0238, 0.9573], ["O", 0.7954, 0.4733, 0.9067], ["O", 0.6698, 0.0165, 0.7192], ["O", 0.3185, 0.1494, 0.6725], ["N", 0.817, 0.6476, 0.6733], ["Sc", 0.4774, 0.2693, 0.7577], ["O", 0.1298, 0.2876, 0.8433], ["Hf", 0.2316, 0.3215, 0.8024], ["O", 0.3048, 0.9683, 0.7859], ["Hf", 0.4115, 0.0333, 0.8235], ["O", 0.8192, 0.1309, 0.847], ["N", 0.8892, 0.9267, 0.8373], ["O", 0.1551, 0.9555, 0.729], ["O", 0.7101, 0.6095, 0.841], ["Hf", 0.0234, 0.3342, 0.6974], ["Hf", 0.8363, 0.4992, 0.7554], ["O", 0.2802, 0.2289, 0.7685], ["Hf", 0.4749, 0.6739, 0.9279], ["O", 0.3513, 0.5863, 0.8455], ["Hf", 0.6085, 0.6138, 0.7567], ["N", 0.9831, 0.923, 0.8954], ["O", 0.829, 0.6651, 0.9573], ["Hf", 0.6722, 0.0, 0.9301], ["N", 0.5369, 0.202, 0.8554], ["Hf", 0.9513, 0.7911, 0.7018], ["N", 0.3472, 0.6711, 0.6759], ["O", 0.9861, 0.7305, 0.8468], ["O", 0.8679, 0.3275, 0.7293], ["Hf", 0.1634, 0.6658, 0.6958], ["O", 0.6471, 0.8415, 0.9573], ["O", 0.479, 0.4487, 0.727], ["Hf", 0.1396, 0.8918, 0.873], ["Hf", 0.9601, 0.5575, 0.8757], ["Hf", 0.9814, 0.0981, 0.8659], ["N", 0.9874, 0.3931, 0.8984], ["Hf", 0.8573, 0.3563, 0.9338], ["O", 0.9656, 0.6523, 0.7875], ["Hf", 0.9193, 0.2388, 0.7686], ["O", 0.314, 0.8152, 0.7246], ["O", 0.4835, 0.9965, 0.6759], ["N", 0.1555, 0.3108, 0.9581], ["O", 0.1545, 0.824, 0.9592], ["O", 0.6081, 0.7789, 0.8505], ["Hf", 0.1503, 0.8215, 0.7648], ["N", 0.662, 0.3219, 0.6738], ["Hf", 0.3556, 0.4976, 0.6963], ["Hf", 0.6523, 0.4832, 0.6939], ["O", 0.8469, 0.0678, 0.903], ["O", 0.2948, 0.862, 0.8536], ["Hf", 0.88, 0.7679, 0.8111], ["O", 0.6704, 0.345, 0.9579], ["Sc", 0.7744, 0.7777, 0.8731], ["O", 0.6687, 0.1805, 0.9113], ["O", 0.7701, 0.6323, 0.7309], ["O", 0.4141, 0.5344, 0.7853], ["Hf", 0.469, 0.1439, 0.9302], ["O", 0.5302, 0.9438, 0.829], ["N", 0.6571, 0.4869, 0.7818], ["O", 0.8839, 0.901, 0.7293], ["O", 0.8426, 0.1798, 0.9573], ["O", 0.0032, 0.5084, 0.9596], ["N", 0.0684, 0.727, 0.9046], ["O", 0.6602, 0.664, 0.9083], ["O", 0.099, 0.5389, 0.8494], ["Sc", 0.0122, 0.1448, 0.9336], ["O", 0.186, 0.4984, 0.7232], ["Hf", 0.9946, 0.8261, 0.9351], ["O", 0.5066, 0.5046, 0.6696], ["Hf", 0.3187, 0.3362, 0.9347], ["O", 0.0384, 0.1645, 0.7882], ["N", 0.1737, 0.229, 0.8975], ["Hf", 0.727, 0.2241, 0.8669], ["O", 0.4931, 0.3259, 0.9095], ["O", 0.6604, 0.8533, 0.6751], ["N", 0.4959, 0.5107, 0.9565], ["O", 0.2178, 0.6929, 0.7832], ["O", 0.9631, 0.9596, 0.6737], ["Hf", 0.1906, 0.4448, 0.8777], ["Hf", 0.6234, 0.3811, 0.8236], ["O", 0.0188, 0.4914, 0.6731], ["Sc", 0.0746, 0.0642, 0.7546], ["N", 0.539, 0.8582, 0.9024], ["Hf", 0.4228, 0.785, 0.8637], ["O", 0.8791, 0.3875, 0.786], ["O", 0.7583, 0.0757, 0.7816], ["O", 0.4823, 0.6887, 0.7325], ["N", 0.1881, 0.345, 0.6753], ["O", 0.1384, 0.4268, 0.7849], ["N", 0.4327, 0.3802, 0.8345], ["N", 0.1462, 0.8209, 0.6755], ["O", 0.002, 0.9882, 0.9597], ["Hf", 0.8323, 0.0005, 0.6999], ["O", 0.0184, 0.6586, 0.7286], ["Hf", 0.3107, 0.007, 0.6976], ["Sc", 0.1714, 0.6664, 0.9353], ["O", 0.0266, 0.8995, 0.7817], ["O", 0.6644, 0.3628, 0.7312], ["O", 0.2805, 0.6517, 0.8991]]}, "definitions": "The barrier for holes is the channel's valence edge less the insulator's, and that for electrons is the insulator's conduction edge less the channel's. By our own rule, the glass's valence edge passes over one filled level for every 20 anions, which in oxides usually puts it 0.2 to 0.7 eV under the highest, and with nitrogen can put it further. Its conduction edge passes over up to as many empty levels that are spread over fewer than ten atoms.", "run_times": ["r²SCAN and HSE06 on the channel's crystal (4 atoms): 11 s on 16 vCPUs (Intel Xeon).", "melt, quench and vibrations of the glass with PET-MAD, 6 runs (109 atoms): 2,616 to 2,756 s each on 4 vCPUs (AMD EPYC).", "r²SCAN relaxation of the glass in the DFT code, 6 runs (109 atoms): 191 to 831 s each on 16 vCPUs (AMD EPYC, Intel Xeon).", "levels of the glass in the DFT code, once with HSE06 and twice with dielectric-dependent PBE0, 6 runs (109 atoms): 595 to 1,064 s each on 16 vCPUs (AMD EPYC, Intel Xeon).", "melt and quench of the insulator on the channel with PET-MAD, 10 runs (285 atoms): 974 to 1,470 s each on 16 vCPUs (AMD EPYC, Intel Xeon).", "r²SCAN relaxation of the stack in the DFT code, 10 runs (375 atoms): 334 to 789 s each on 16 vCPUs (AMD EPYC, Intel Xeon)."]}